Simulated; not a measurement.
{"formula": "NaPdF3", "space_group": "P2_1/m", "property": "effective masses", "method": {"name": "r²SCAN without spin–orbit coupling or phonons, as the bare bands' conductivity masses, averaged over each edge's carriers at 300 K", "program": "The DFT code and BoltzTraP2 26.3.1"}, "notes": ["A carrier's mass is the harmonic mean over directions.", "The distance to the next band is the least at one k-point, among the states within 0.1 eV of the edge.", "Coordinates of k are in the reciprocal axes of the conventional cell."], "caution": "Some of these results are doubtful; see the notes after them.", "structure": {"cell": {"a": 3.588, "b": 6.426, "c": 6.214, "beta": 101.61}, "sites": [["Na", "2e", 0.2809, 0.25, 0.571], ["Pd", "2a", 0, 0, 0], ["F", "2e", 0.3219, 0.25, 0.9783], ["F", "4f", 0.1913, 0.5211, 0.3187]], "relaxed_in": "r²SCAN", "starting_structure": "a calculated one from the Alexandria database"}, "values": {"electron_mass_mₑ": 3.5, "electron_masses_by_direction_mₑ": {"along b": 2.3, "at 17° from the normal to the bc plane": 3.8, "at 17° from c": 6.6}, "electron_density_of_states_mass_mₑ": 5.1, "effective_density_of_conduction_states_at_300_K_per_cm3": 2.8e+20, "conduction_bottom_at": "near k = (0.18, 0, −0.16)", "distance_to_the_next_conduction_band_eV": 0.43, "hole_mass_mₑ": 2.2, "hole_masses_by_direction_mₑ": {"along b": 1.1, "at 2° from a": 2.2, "at 2° from the normal to the ab plane": 36}, "hole_density_of_states_mass_mₑ": 3.4, "effective_density_of_valence_states_at_300_K_per_cm3": 1.6e+20, "valence_top_at": "zone-boundary point k = (0.5, 0, 0)", "distance_to_the_next_valence_band_eV": 0.69}, "ground_state": {"method": "r²SCAN", "program": "dft", "energy_above_hull_meV_per_atom": 19, "magnetic_order": "none"}, "notes_on_the_results": {"notes": ["The gap of these bands, 1.07 eV, is well under HSE06's with spin–orbit coupling, 2.81, so their edges may be other states than the real ones, or have other shapes.", "The remaining notes are on the crystal's structure and ground state.", "In our tests on compounds of Rh, Ir, Pd, Pt or Au with oxygen or a halogen, so narrow a gap in r²SCAN was typically 45 to 65% narrower than HSE06's, which may itself be too wide."], "on_the_method": {"known_error": "We have no test on bands as narrow as its electrons', whose masses depend strongly on the functional, and whose real carriers often hop as small polarons."}}, "run_times": {"this_property": ["r²SCAN single point with band energies, 2 runs (10 atoms, 60 k-points): 13 s (bands at 115 k-points) and 16 s (bands at 1 k-point) on 4 vCPUs (Intel Xeon).", "r²SCAN single point with band energies, 4 runs (10 atoms, 60 k-points): from 7 s to 11 s (both of those: bands at 320 k-points) on 16 vCPUs (Intel Xeon), summing to 34 s.", "BoltzTraP2, band interpolation and Boltzmann transport (10 atoms, 3 bands, 613 irreducible k-points): 10 s on 4 vCPUs (AMD EPYC).", "Together these used 12 vCPU-minutes."]}}